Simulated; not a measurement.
{"formula": "Bi2MnTe4", "space_group": "R-3m", "property": "the electronic and static permittivities, Born charges and optical vibrations at Γ", "method": {"name": "the dielectric response, starting from the crystal as relaxed in PBE0", "program": "our DFT code", "as_run": ["Our DFT code calculated the response to a field and the vibrations at Γ by perturbation theory in PBE0, for the relaxed crystal, in its magnetic order. The force constants come from a coarser k-mesh than usual, on which soft polar vibrations come out too soft."], "in_general": "Perturbation theory gives the electronic permittivity and, except in most magnets, the Born charges. Where it can't take the ground state's functional, another stands in. Harmonic vibrations give the ions' part. Against measurements, r²SCAN's electronic permittivity was typically 5% off (HSE06's 2%), at worst 31% high or 66% low, and the top frequency 3%. Across 120 crystals, r²SCAN's static permittivity was typically 4% off below 20, and 21% above. Our DFT code gives the electrons' response and force constants. A repeat uses VASP. Our own scripts take slopes where runs give only forces or Berry phases, impose symmetry and sum rules, find the modes, and apply Gonze and Lee's formulas."}, "notes": ["Our DFT code calculated the response to a field and the vibrations at Γ by perturbation theory in PBE0, for the relaxed crystal, in its magnetic order. The force constants come from a coarser k-mesh than usual, on which soft polar vibrations come out too soft."], "caution": "Some of these results are doubtful; see the notes after them.", "structure": {"cell": {"a": 4.334, "c": 42.86}, "sites": [["Bi", "6c", 0, 0, 0.4195], ["Mn", "3a", 0, 0, 0], ["Te", "6c", 0, 0, 0.1259], ["Te", "6c", 0, 0, 0.2968]], "relaxed_in": "PBE0", "starting_structure": "a measured one from the Crystallography Open Database"}, "values": {"electronic_permittivity": null, "static_permittivity": null, "refractive_index": null, "birefringence": null, "lowest_optical_vibration_at_Γ_in_cm⁻¹": null, "highest_vibration_at_Γ_without_the_longitudinal_shift_in_cm⁻¹": null, "highest_vibration_at_Γ_with_the_longitudinal_shift_in_cm⁻¹": null}, "notes_on_the_results": {"notes": ["This tool's values are printed only as calculated, and are too unsure to count as results. The response to a field didn't converge with the k-points of our usual mesh, and a run on a finer one gave no result. It has a soft vibration that may be polar, which may need a finer k-mesh than is used for a cell of this size.", "Electronic permittivity ε∞, with the ions held: 15.44 in the plane of a and b and 9.89 along c, with a mean of 13.59. Well below the gap and above the vibrations, the mean gives a refractive index of 3.686, and the birefringence is 0.785, with the lower index for a field along c.", "Born charges in e, as means over directions: Bi +5.04 (principal values +2.16, +6.49 and +6.49), Mn +3.44 (principal values +2.46, +3.93 and +3.93), Te1 −2.79 (principal values −3.80, −3.80 and −0.76), Te2 −3.98 (principal values −4.65, −4.65 and −2.63).", "Static permittivity, with the ions free and the cell held: 75.0 in the plane of a and b and 13.4 along c, with a mean of 54.5. Of the 40.9 that the ions add to the mean, 27.5 comes from the vibration at 50 cm⁻¹ (kinetic energy 54% Te and 41% Bi) and 11.7 from that at 92 cm⁻¹ (53% Te and 37% Mn). The polar vibrations' mean frequency, weighted by what each adds and taken over inverse squares, is 57 cm⁻¹.", "Optical vibrations at Γ, without the longitudinal shift, in cm⁻¹: 25 (×2), 42, 50* (×2), 59 (×2), 88*, 92* (×2), 111 (×2), 121, 128* (×2), 140*, 152, 160*. Those marked * are infrared-active. The lowest one's kinetic energy is 63% Bi and 37% Te, and the highest one's 55% Mn, 25% Te and 20% Bi. With the field that a long polar wave brings, the highest frequency in any direction is 165 cm⁻¹, and that vibration's kinetic energy is 80% Mn and 19% Te."], "on_the_method": {"caveats": ["This tool's values are printed only as calculated, and are too unsure to count as results. The response to a field didn't converge with the k-points of our usual mesh, and a run on a finer one gave no result. It has a soft vibration that may be polar, which may need a finer k-mesh than is used for a cell of this size."]}}, "run_times": {"this_calculation": ["Our DFT code, PBE0 DFPT Γ-point phonons with their ground state (14 atoms, 16 k-points, spin-polarised): 2.1 h on 32 vCPUs (Intel Xeon).", "Our DFT code, PBE0 single point (14 atoms, 25 k-points, spin-polarised): 3.8 min on 16 vCPUs (Intel Xeon).", "Our DFT code, PBE0 DFPT permittivity and Born charges with their ground state (14 atoms, 25 k-points, spin-polarised): 72 min on 32 vCPUs (Intel Xeon).", "Our DFT code, PBE0 DFPT permittivity and Born charges with their ground state, unfinished (14 atoms, 64 k-points, spin-polarised): 10 h on 32 vCPUs (Intel Xeon).", "Together these used 427 vCPU-hours."]}}